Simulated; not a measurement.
{"formula": "Ni4AgAl5", "space_group": "P4/mmm", "property": "relaxed structure and formation energy", "method": {"name": "r²SCAN", "program": "dft", "known_error": "On alloys and other crystals with few anions or none in our tests, it missed measured formation enthalpies by 0.05 eV per atom and volumes by 1.5% on average. Its competing phases and elements may have used any of our builds. Put on one zero, their energies agreed within 0.13 meV per atom in nine of ten, but about one magnetic run in fifty ended in another state."}, "notes": ["A learned potential took the relaxation's first steps, and DFT finished it. No distortion of lower symmetry was looked for, except any that an order of spins or orbitals brings, so the crystal may be unstable against one.", "The hull is built from a list of measured and predicted phases of these elements, in the same method. Most of those were relaxed by a learned potential and then loosely by DFT, which in a few left the potential's cell as it was.", "In our tests the cohesive energies of 22 transition metals missed by 0.4 eV per atom on average, and a compound carries its elements' errors in proportion.", "The states at the Fermi level are averaged over about 0.1 eV.", "A label such as Ni1 counts that element's sites, in the structure's order.", "The formation energy is relative to ferromagnetic fcc Ni, fcc Ag and fcc Al.", "Our list of phases has no other structure of this formula, so none was compared."], "structure": {"cell": {"a": 2.871, "c": 15.299}, "sites": [["Ni", "2g", 0, 0, 0.2191], ["Ni", "2g", 0, 0, 0.4071], ["Ag", "1a", 0, 0, 0], ["Al", "1d", 0.5, 0.5, 0.5], ["Al", "2h", 0.5, 0.5, 0.1283], ["Al", "2h", 0.5, 0.5, 0.3138]], "relaxed_in": "r²SCAN", "before_relaxation": {"source": "a calculated one from the Alexandria database", "space_group": "P4/mmm", "cell": {"a": 2.92, "c": 15.231}, "sites": [["Ni", "2g", 0, 0, 0.2184], ["Ni", "2g", 0, 0, 0.4069], ["Ag", "1a", 0, 0, 0], ["Al", "1d", 0.5, 0.5, 0.5], ["Al", "2h", 0.5, 0.5, 0.1278], ["Al", "2h", 0.5, 0.5, 0.3134]]}}, "values": {"formation_energy_eV_per_atom": -0.547, "energy_above_hull_meV_per_atom": 46, "cohesive_energy_eV_per_atom": 4.49, "band_gap_eV": 0.0, "states_at_fermi_level_per_eV_per_atom": 0.34, "unenhanced_sommerfeld_coefficient_mJ_per_K2_per_mol_of_atoms": 0.8, "density_g_per_cm3": 6.29, "volume_Å3_per_atom": 12.61, "magnetic_order": "none", "dimensions_of_bonding": 3, "is_polar": false, "nearest_neighbours_Å": {"Ni–Al": 2.46, "Ag–Al": 2.82}, "neighbours": {"Ni1": "8 Al (4 at 2.46 and 4 at 2.49 Å) and 5 Ni (4 at 2.87 and 1 at 2.88 Å)", "Ni2": "8 Al at 2.48 Å and 6 Ni (1 at 2.84, 4 at 2.87 and 1 at 2.88 Å)", "Ag": "8 Al at 2.82 Å and 4 Ag at 2.87 Å [cuboctahedron]", "Al1": "8 Ni at 2.48 Å and 6 Al (2 at 2.85 and 4 at 2.87 Å)", "Al2": "4 Ni at 2.46 Å, 4 Ag at 2.82 Å and 5 Al (1 at 2.84 and 4 at 2.87 Å)", "Al3": "8 Ni (4 at 2.48 and 4 at 2.49 Å) and 6 Al (1 at 2.84, 1 at 2.85 and 4 at 2.87 Å)"}, "shortest_distances_of_other_pairs_Å": {"Ni–Ag": 3.35}, "lowest_mixture_of_other_formulas": [{"formula": "Ni3Al4", "space_group": "Ia-3d", "share_of_atoms": 0.7, "formation_energy_eV_per_atom": -0.654, "structure_is_from": "the Materials Project"}, {"formula": "NiAl", "space_group": "Pm-3m", "share_of_atoms": 0.2, "formation_energy_eV_per_atom": -0.676, "structure_is_from": "the Materials Project"}, {"formula": "Ag", "share_of_atoms": 0.1}], "energy_above_that_mixture_meV_per_atom": 46}, "notes_on_the_results": {"notes": ["No lower state came from starting with parallel or opposed spins."]}, "run_times": {"relaxation_and_ground_state": ["The learned potential PET-OMat, first guess at the structure, which DFT may not use (10 atoms): 11 s on 4 vCPUs (AMD EPYC).", "r²SCAN single point, 11 runs: from 10 s (10 atoms, 64 k-points, spin-polarised) to 40 s (20 atoms, 144 k-points, spin-polarised, light settings) on 4 vCPUs (Intel Xeon), summing to 4.0 min.", "r²SCAN relaxation (10 atoms, 324 k-points, 5 steps): 24 s on 4 vCPUs (Intel Xeon).", "r²SCAN single point with band energies (10 atoms, 392 k-points, bands at 175 k-points): 12 s on 16 vCPUs (Intel Xeon).", "Together these used 22 vCPU-minutes."]}}